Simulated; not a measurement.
{"formula": "La8GeSe3S4", "space_group": "R-3m", "property": "plasma frequency and Fermi velocity", "method": {"name": "r²SCAN+rVV10", "program": "The DFT code and BoltzTraP2 26.3.1", "known_error": "In our tests on 28 metals, its plasma frequencies missed the measured ones by 13% in the median and were mostly too high, most of all in the magnets Fe and FeSn, at 1.7 and 2.6 times the measured."}, "notes": ["BoltzTraP2 interpolated the bands from 3009 irreducible k-points. The sums over the Fermi surface are at 300 K, without spin–orbit coupling. The plasma frequency is Drude's, unscreened. All electrons are taken to have one mean free path λ, which isn't calculated. Correlations that make electrons heavier are left out."], "values": {"plasma_frequency_eV": 3.18, "rms_fermi_velocity_1e5_m_per_s": 4.91, "resistivity_times_mean_free_path_1e-16_ohm_m2": 25.5, "lowest_plasma_frequency_eV": 2.98, "highest_plasma_frequency_eV": 3.27, "resistivity_times_mean_free_path_along_best_axis_1e-16_ohm_m2": 24.2, "resistivity_times_mean_free_path_along_worst_axis_1e-16_ohm_m2": 28.6}, "structure": {"cell": {"a": 8.49, "c": 20.772}, "sites": [["La", "6c", 0, 0, 0.2447], ["La", "18h", 0.1638, 0.8362, 0.0866], ["Ge", "3a", 0, 0, 0], ["Se", "9e", 0.5, 0, 0], ["S", "3b", 0, 0, 0.5], ["S", "9d", 0.5, 0, 0.5]], "relaxed_in": "r²SCAN+rVV10", "starting_structure": "a calculated one from the Alexandria database"}, "ground_state": {"method": "r²SCAN+rVV10", "program": "dft", "energy_above_hull_meV_per_atom": 12, "magnetic_order": "none"}, "notes_on_the_results": {"notes": ["The plasma frequency is 3.27 eV in the ab plane and 2.98 along c, with a root mean square of 3.18. On their own k-mesh, these sums have 0.43 states per eV and atom at the Fermi level.", "The resistivity times λ is 24.2 × 10⁻¹⁶ Ω m² in the ab plane and 28.6 along c, with a harmonic mean of 25.5."]}, "run_times": {"this_property": ["r²SCAN+rVV10 single point with band energies, 13 runs (16 atoms, 5×5×5 k-mesh): from 16 s (bands at 32 k-points) to 1.9 min (bands at 1,024 k-points) on 16 vCPUs (AMD EPYC), summing to 13 min.", "BoltzTraP2, band interpolation and Boltzmann transport, 6 runs (16 atoms): from 3 s (7 bands, 32 irreducible k-points) to 61 s (8 bands, 3,009 irreducible k-points) on 4 vCPUs (AMD EPYC), summing to 83 s.", "Together these used 3.6 vCPU-hours."]}}